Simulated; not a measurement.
{"formula": "LiTa2H6", "space_group": "C2/m", "property": "orbital make-up of the electronic states", "method": {"name": "r²SCAN, with Löwdin's projections of the states", "program": "our DFT code", "known_error": "In our tests on 61 crystals, our DFT code and VASP agreed within 0.05 eV on a centre and 1 point on a share nine times in ten, but another choice of orbitals often changes a share by 10 to 60% of itself, and typically moves a centre by 0.1 eV, or by 0.3 for an early metal's d and 0.7 for a metal's p."}, "notes": ["Our DFT code projects the states on free atoms' orbitals, made orthogonal by Löwdin's method, and our own script averages over energy, so counts and shares are approximate.", "A shell's centre is the mean energy of the middle 80% of its filled states, over all its element's atoms, and its marks are the means around their 10% and 90% points. Its count includes its share of the bonds, so a formally empty shell has one too.", "Energies are from the Fermi level, and states are counted down to −12 eV, or −17 for Ta 5d. A shell may have gaps between its marks, so its centre is a mean and needn't be a level. Weight in a distant band can pull a mark far out, and the centre too.", "Densities of states are of both spins, and are converged to about 5%, except beside narrow peaks and in dips. Those at the Fermi level are averaged over about 0.1 eV, so beside a steep edge they take in its tail.", "The rest of the states lies in shells that aren't named, such as most elements' outer s, or in no orbital, as between the atoms. Most metals' empty p shells aren't projected on, so their neighbours' counts and shares take in part of that weight.", "These states are calculated without spin–orbit coupling, which would split Ta 5d."], "structure": {"cell": {"a": 5.513, "b": 3.09, "c": 8.28, "beta": 102.97}, "sites": [["Li", "2a", 0, 0, 0], ["Ta", "4i", 0.2213, 0, 0.668], ["H", "4i", 0.1372, 0, 0.4191], ["H", "4i", 0.2971, 0, 0.8944], ["H", "4i", 0.4209, 0, 0.2479]], "relaxed_in": "r²SCAN", "starting_structure": "a calculated one from the Alexandria database"}, "values": {"filled_shells": {"Ta 5d": {"electrons_per_atom": 4.2, "centre_eV": -3.6, "lower_mark_eV": -7.9, "upper_mark_eV": -0.5}, "H 1s": {"electrons_per_atom": 1.2, "centre_eV": -6.16, "lower_mark_eV": -9.3, "upper_mark_eV": -3.5}}, "states_at_the_fermi_level_per_eV_per_atom": 0.27, "mean_states_per_eV_per_atom_in_ranges_from_the_fermi_level": {"−1.5 to 0 eV": 0.18, "−0.3 to 0 eV": 0.23, "0 to 0.3 eV": 0.29, "0 to 1.5 eV": 0.18}, "shares_at_the_fermi_level_percent": {"Ta 5d": 95, "H 1s": 2, "the rest": 3}, "states_at_the_fermi_level_per_eV_per_atom_of_its_element": {"Ta 5d": 1.15, "H 1s": 0.01}}, "ground_state": {"method": "r²SCAN", "program": "our DFT code", "energy_above_hull_meV_per_atom": 0, "magnetic_order": "none"}, "notes_on_the_results": {"notes": ["Within 1.5 eV of the Fermi level the density of states, per eV and atom and averaged over about 0.1 eV, is highest (0.28) at +0.20 eV. It stays above half of that from −0.68 to +0.38 eV. Within 1.5 eV of the Fermi level it is lowest (0.086) at +0.75 eV."]}, "run_times": {"this_property": ["Our DFT code, r²SCAN single point with density of states (9 atoms, 13×13×13 k-mesh, 24×24×24 k-mesh for the density of states): 45 s on 16 vCPUs (Intel Xeon)."]}}